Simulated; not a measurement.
{"formula": "CdSO4", "space_group": "Cmcm", "property": "spin–orbit splittings at the band edges", "method": {"name": "r²SCAN with spin–orbit coupling", "program": "dft", "known_error": "In our tests on 11 semiconductors with no atom heavier than tellurium, r²SCAN's split-off energies were typically 5% under the measured ones (in Carrier and Wei, arXiv:cond-mat/0403409), while its gaps are usually too narrow, and its spin splittings have had only one test against measurement (Sakano et al., arXiv:1205.3005)."}, "notes": ["The bands, and so the gap, were made self-consistent with spin–orbit coupling, with no atom moved.", "The crystal has an inversion, which with time reversal keeps every level twofold, so no band's spins are split.", "Coordinates of k are in the reciprocal axes of the conventional cell.", "The remaining notes are on the crystal's structure and ground state.", "The gap in r²SCAN is typically 20 to 30% too narrow, by our tests."], "values": {"r²SCAN_gap_without_the_coupling_eV": 3.8, "r²SCAN_gap_with_the_coupling_eV": 3.8, "valence_top_at": "zone-boundary point k = (0, 1, 0)", "conduction_bottom_at": "Γ", "valence_spin_splitting_meV": 0, "valence_spin_splitting_coefficient_α_eV_Å": 0, "conduction_spin_splitting_meV": 0, "conduction_spin_splitting_coefficient_α_eV_Å": 0}, "structure": {"cell": {"a": 5.346, "b": 8.223, "c": 7.178}, "sites": [["Cd", "4a", 0, 0, 0], ["S", "4c", 0, 0.36, 0.25], ["O", "8f", 0, 0.2644, 0.0783], ["O", "8g", 0.2274, 0.4673, 0.25]], "relaxed_in": "r²SCAN", "starting_structure": "a calculated one from the Materials Project"}, "ground_state": {"method": "r²SCAN", "program": "dft", "energy_above_hull_meV_per_atom": 0, "magnetic_order": "none"}, "notes_on_the_results": {"notes": ["Without the coupling, neither edge is a threefold level that lies clear of the other bands, so no split-off energy is given."]}, "run_times": {"this_property": ["r²SCAN+SOC single point with band energies (12 atoms, 60 k-points, with a search for the band edges over many further k-points): 19 s on 16 vCPUs (AMD EPYC)."]}}